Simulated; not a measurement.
{"formula": "Eu5(BO3)3F", "space_group": "Pnma", "property": "band gap", "method": {"name": "HSE06, without phonons or spin–orbit coupling", "program": "our DFT code", "known_error": "In our tests on three rock-salt chalcogenides of divalent europium, HSE06's gap was 1 to 1.5 eV narrower than the measured one, and we have no test on its other compounds."}, "notes": ["With divalent europium this gap depends on the code: VASP's is usually about 0.3 eV narrower than our DFT code's.", "HSE06 with spin–orbit coupling isn't set up here for magnets.", "The remaining notes are on the crystal's structure and ground state.", "r²SCAN can make the volume of a compound of divalent Eu 5% too small.", "r²SCAN puts europium's filled 4f states too high, so the real gap may be much wider than r²SCAN's.", "r²SCAN can choose the wrong magnetic order, or give one to a crystal that really has none."], "caution": "The crystal's structure or ground state is in some doubt; see the notes after the results.", "structure": {"cell": {"a": 7.169, "b": 14.008, "c": 9.789}, "sites": [["Eu", "4c", 0.2153, 0.25, 0.0203], ["Eu", "8d", 0.028, 0.6125, 0.2537], ["Eu", "8d", 0.2526, 0.12, 0.3734], ["B", "4c", 0.2198, 0.25, 0.6113], ["B", "8d", 0.1996, 0.0387, 0.0605], ["O", "4c", 0.0566, 0.25, 0.5381], ["O", "4c", 0.2176, 0.25, 0.7532], ["O", "4c", 0.3881, 0.25, 0.5445], ["O", "8d", 0.094, 0.0919, 0.1509], ["O", "8d", 0.22, 0.0456, 0.6034], ["O", "8d", 0.2208, 0.0677, 0.9261], ["F", "4c", 0.3783, 0.25, 0.2358]], "relaxed_in": "r²SCAN", "starting_structure": "a calculated one from the Materials Project"}, "values": {"band_gap_eV": 2.25, "gap_type": "direct", "valence_top_at": "Γ", "conduction_bottom_at": "Γ", "least_direct_gap_eV": 2.25, "band_gap_with_spin_orbit_eV": null}, "ground_state": {"method": "r²SCAN", "program": "our DFT code", "energy_above_hull_meV_per_atom": 16, "band_gap_eV": 0.35, "magnetic_order": "ferromagnetic"}, "notes_on_the_results": {"notes": ["Both edges belong to the majority spin.", "The remaining notes are on the crystal's structure and ground state.", "Going by its formulas, the lowest mixture of competing phases holds more trivalent Eu than the crystal does. r²SCAN binds that ion too weakly, and so puts the crystal too low against that mixture."]}, "run_times": {"this_property": ["Our DFT code, HSE06 single point with band energies (72 atoms, 4 k-points, bands at 6 k-points, spin-polarised): 3.4 min on 32 vCPUs (Intel Xeon)."]}}